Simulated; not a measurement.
{"formula": "Mg2Ru2In", "space_group": "Cmmm", "property": "Bader charges", "method": {"name": "r²SCAN, with Bader's analysis of the density", "program": "our DFT code", "known_error": "In our tests on over 100 crystals, our DFT code's and VASP's mean charges of an element differed by 0.01 e in the median, and by about 0.3 e at most, in perchlorates, where our DFT code's match a calculation with all the electrons."}, "notes": ["A Bader charge is not an oxidation state: in a salt it's usually smaller, and in an alloy it also counts how the atoms share the space.", "Our own script averages the atoms' charges, and gives any maximum of the density on a bond between two like atoms of a non-metal or metalloid to those atoms.", "Electrons between the atoms, as in an electride, count as an atom's unless the density has a maximum there."], "caution": "The crystal's structure or ground state is in some doubt; see the notes after the results.", "structure": {"cell": {"a": 2.902, "b": 13.73, "c": 4.576}, "sites": [["Mg", "4i", 0, 0.3466, 0], ["Ru", "4j", 0, 0.1733, 0.5], ["In", "2c", 0.5, 0, 0.5]], "relaxed_in": "r²SCAN", "starting_structure": "a calculated one from the Alexandria database"}, "values": {"mean_charges_e": {"Mg": 1.52, "Ru": -1.49, "In": -0.05}, "mean_basin_volumes_Å3": {"Mg": 6.7, "Ru": 26.4, "In": 25.1}}, "ground_state": {"method": "r²SCAN", "program": "our DFT code", "energy_above_hull_meV_per_atom": 90, "magnetic_order": "antiferromagnetic"}, "notes_on_the_results": {"notes": ["The remaining notes are on the crystal's structure and ground state.", "Only some starts reach its moments, and DFT often gives such a metal moments that the real one lacks, so this one's may not be real."]}, "run_times": {"this_property": ["Our DFT code, r²SCAN single point with Bader charges (10 atoms, 480 k-points, spin-polarised): 30 s on 16 vCPUs (Intel Xeon)."]}}